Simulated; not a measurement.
{"formula": "Na2In2SiS6", "space_group": "Cc", "property": "the gap in a hybrid made for molecules, with unscreened exchange at long range", "method": {"name": "a long-range corrected hybrid, starting from the crystal as relaxed in r²SCAN", "program": "dft", "settings": {"hybrid": "LC-wPBE"}, "run_in": "LC-ωPBE", "as_run": ["The DFT code calculated the crystal as relaxed in r²SCAN, with no atom moved, in LC-ωPBE, which has no exact exchange at short range and 100% at long range, on PBE."], "in_general": "CAM-B3LYP (Yanai et al., 2004) and LC-ωPBE (Vydrov and Scuseria, 2006) lack a crystal's screening. Spin–orbit coupling and zero-point motion are left out. Allowing for those, in our tests CAM-B3LYP's gaps were 1 to 3 eV too wide in semiconductors and main-group oxides, and LC-ωPBE's 4 to 5, reaching 5 and 7 with partly filled d shells. CAM-B3LYP was within about 1 eV in alkali halides and alkaline-earth fluorides. The DFT code gives the levels and the moments. Our own scripts find the band edges, taking levels between the k-mesh's points from a like hybrid of shorter range."}, "notes": ["The DFT code calculated the crystal as relaxed in r²SCAN, with no atom moved, in LC-ωPBE, which has no exact exchange at short range and 100% at long range, on PBE."], "values": {"band_gap_by_LC-ωPBE_in_eV": 8.55}, "structure": {"cell": {"a": 12.023, "b": 7.901, "c": 12.318, "beta": 108.26}, "sites": [["Na", "4a", 0, 0.0718, 0], ["Na", "4a", 0.2199, 0.2915, 0.6811], ["In", "4a", 0.0433, 0.4116, 0.3175], ["In", "4a", 0.3606, 0.0524, 0.0157], ["Si", "4a", 0.2978, 0.2176, 0.2592], ["S", "4a", 0.0235, 0.279, 0.4901], ["S", "4a", 0.2235, 0.0071, 0.3188], ["S", "4a", 0.2243, 0.2354, 0.079], ["S", "4a", 0.256, 0.4432, 0.3359], ["S", "4a", 0.421, 0.2045, 0.6333], ["S", "4a", 0.4841, 0.2181, 0.3083]], "relaxed_in": "r²SCAN", "starting_structure": "a measured one from the Crystallography Open Database"}, "notes_on_the_results": {"notes": ["Band gap (LC-ωPBE): 8.55 eV, direct, at Γ. r²SCAN's own gap is 2.85 eV, and direct."]}, "run_times": {"this_calculation": ["LC-ωPBE single point (22 atoms, 24 k-points): 1.7 min on 32 vCPUs (AMD EPYC).", "The DFT code, double-range-separated hybrid single point with band energies (22 atoms, 24 k-points, bands at 2 k-points): 1.8 min on 32 vCPUs (AMD EPYC).", "Together these used 1.8 vCPU-hours."]}}